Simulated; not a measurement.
{"formula": "Cr2PaMoO8", "space_group": "C2", "property": "refractive index and optical absorption", "method": {"name": "r²SCAN+U by independent particles, moved to HSE06's gap, without excitons, local fields, phonons or spin–orbit coupling", "program": "dft", "known_error": "We have no test on magnets, and in our tests on 54 other crystals with direct gaps over 1.2 eV, it missed the refractive index measured below the gap by 3% on average."}, "notes": ["Spin–orbit coupling, which is left out, may change the gap and this spectrum.", "The onsets share the error of HSE06's gap. In our tests on 44 magnetic insulators of 3d metals, HSE06 missed the measured gap, mostly an edge of absorption, by 0.7 eV on average, and was usually too wide.", "Coordinates of k are in the reciprocal axes of the conventional cell.", "The remaining notes are on the crystal's structure and ground state.", "Few compounds of Pa have been made, so a missing competing phase is likelier than usual.", "The gap in r²SCAN+U may be too narrow, but a U on Mo or W can also open a gap in a crystal that is really a metal.", "r²SCAN+U can choose the wrong magnetic order, or give one to a crystal that really has none.", "With a U, an order of the d orbitals can distort a crystal far more than it really does."], "caution": "Some of these results are doubtful; see the notes after them.", "structure": {"cell": {"a": 6.501, "b": 10.501, "c": 4.917, "beta": 129.57}, "sites": [["Cr", "2a", 0, 0, 0], ["Cr", "2b", 0, 0.1644, 0.5], ["Pa", "2a", 0, 0.4388, 0], ["Mo", "2b", 0, 0.712, 0.5], ["O", "4c", 0.1548, 0.8669, 0.8964], ["O", "4c", 0.1849, 0.2821, 0.4149], ["O", "4c", 0.2457, 0.5508, 0.5009], ["O", "4c", 0.2486, 0.1211, 0.0172]], "relaxed_in": "r²SCAN+U (U = 1 eV on Cr and 2.7 eV on Mo)", "starting_structure": "a calculated one from the Alexandria database"}, "values": {"refractive_index_at_long_wavelengths": 2.48, "electronic_permittivity": 6.17, "refractive_index_at_589_nm": 2.69, "refractive_index_at_589_nm_by_polarisation": {"at 5° from c": 2.64, "along b": 2.64, "nearly perpendicular to the bc plane": 2.78}, "birefringence_at_long_wavelengths": 0.144, "birefringence_at_589_nm": 0.145, "abbe_number": null, "onset_of_direct_absorption_at_1_per_μm_eV": 2.36, "onset_above_band_gap_eV": 0.44, "onset_of_direct_absorption_at_10_per_μm_eV": 3.16, "direct_absorption_at_589_nm_per_μm": 0.33, "efficiency_of_an_ideal_solar_cell_0.5_μm_thick_by_direct_absorption_percent": 15.4}, "ground_state": {"method": "r²SCAN+U", "program": "dft", "energy_above_hull_meV_per_atom": 127, "magnetic_order": "ferromagnetic", "kind_of_order_is_decided_in_this_method": false}, "notes_on_the_results": {"notes": ["Every transition is moved up by 0.97 eV, which makes the least direct gap 1.91 eV, as in HSE06. That is also its band gap.", "The transition across r²SCAN+U's least direct gap, at the zone-boundary point k = (1, 0, −0.5), is weak: its Kane energy 2|p|²/m is 0.02 eV, as a mean over polarisations. No transition at that point up to 3.0 eV higher has a mean Kane energy of 1 eV.", "Direct absorption that is under 1 per μm, but can still matter in a thick piece, begins at the least direct gap of 1.91 eV.", "Some polarisation reaches 1 per μm at 2.32 eV, and at 2.44 eV all of them do, a spread of 0.12 eV. The first polarisation lies along b and the last at 3° from c, 90° apart.", "Up to 9 eV, the mean ε₂, smoothed by 0.1 eV, has a peak of 7.4 at 6.4 eV.", "Light of 589 nm lies above the direct gap, so the index there is the real part of a complex one, which we haven't tested and which can change fast with the wavelength. The mean index rises by 0.1946 from 656 to 486 nm, for an Abbe number of 8.7, which doesn't count, since the crystal absorbs at or near those wavelengths.", "Sunlight (AM1.5G) offers 16.6 mA/cm² above the band gap of 1.91 eV, of which a film 500 nm thick on a mirror, with no reflection at its front, absorbs 10.4. With only the radiative loss of a perfect absorber with that gap, a film's efficiency would be 15.4%. That is as uncertain as the absorption near the edge.", "The shift exceeds the gap that it corrects, so the strength of the absorption near the edge is uncertain. Where that absorption is strong, the index is uncertain too, even at long wavelengths. In a magnet one shift for all transitions is crude, and those within an ion's own shell, which colour many such crystals, are missing. With Pa, spin–orbit coupling could lower the edge by anything from almost nothing to about 1.2 eV, and no value from this spectrum is corrected for that. If p, d or f levels of Pa form a band edge, spin–orbit coupling mixes them, which can brighten a weak or forbidden transition, though not one that parity forbids, and can shrink the spread between polarisations. r²SCAN+U misplaces the f levels of Pa, so the transitions from or to them are unreliable.", "HSE06 can hold up moments and open a false gap in a compound of a 4d or 5d metal that is really a metal, as many ruthenates and molybdates are.", "The remaining notes are on the crystal's structure and ground state.", "The crystal's relaxation moved far from the starting structure.", "The crystal's relaxation began in space group I-4m2 with 12 atoms in the primitive cell, and didn't keep that symmetry.", "The magnetic order is undecided, since no other order was obtained on this structure.", "The gap depends on the order: in r²SCAN+U and on the same k-points, another state, with opposed spins and no net moment, has a gap that is 0.34 eV wider."]}, "run_times": {"this_property": ["HSE06 single point with band energies (12 atoms, 60 k-points, bands at 4 k-points, spin-polarised): 2.5 min on 16 vCPUs (Intel Xeon).", "r²SCAN+U single point with independent-particle optics, 2 runs (12 atoms, 288 k-points, spin-polarised): 51 s (1 k-point for the optics, 43 empty bands) and 3.1 min (59 empty bands, k·p interpolation between the k-points) on 16 vCPUs (AMD EPYC).", "Together these used 1.7 vCPU-hours."]}}